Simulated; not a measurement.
{"formula": "Hg3AsS4Br", "space_group": "P6_3mc", "property": "the band gap in the modified Becke–Johnson potential, a semilocal stand-in for a hybrid", "method": {"name": "the mBJ potential, starting from the crystal as relaxed in r²SCAN", "program": "VASP 6.6.1", "in_general": "Tran and Blaha's potential (2009) is made for gaps. It is self-consistent on the ground state's structure and magnetic order, without spin–orbit coupling. In our tests against measured gaps, it erred by 0.2 eV without bias for 29 common s–p semiconductors, where r²SCAN was 0.55 too low. mBJ averaged 0.7 too low for wide-gap insulators, 0.4 for empty d shells and 1.3 for copper(I). Open d shells can be far off. VASP gives the potential and its levels, and our own scripts find the band edges."}, "structure": {"cell": {"a": 7.505, "c": 9.626}, "sites": [["Hg", "6c", 0.496, 0.504, 0], ["As", "2a", 0, 0, 0.0128], ["S", "2b", "1/3", "2/3", 0.1328], ["S", "6c", 0.1492, 0.8508, 0.3874], ["Br", "2b", "1/3", "2/3", 0.7174]], "relaxed_in": "r²SCAN", "starting_structure": "a measured one from the Crystallography Open Database"}, "values": {"band_gap_in_mBJ_in_eV": null, "excess_of_the_least_direct_gap_over_the_band_gap_in_mBJ_in_eV": null}, "notes_on_the_results": {"notes": ["Band gap in mBJ, by VASP, on the structure that r²SCAN gave: not settled, since its levels did not come out the same twice. On its self-consistent mesh alone it had a gap of 2.32 eV, which can't be trusted and isn't counted."]}, "run_times": {"this_calculation": ["VASP, mBJ ground state and band-edge search, with its SCF unconverged (18 atoms, 3×3×3 k-mesh): 13 min on 16 vCPUs (AMD EPYC)."]}}